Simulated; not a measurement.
{"material": "amorphous Ge₃₁In₁₈S₄₁Te₁₀", "nominal_atomic_percent": {"Ge": 31.0, "In": 18.0, "S": 41.0, "Te": 10.0}, "how_its_cells_were_made": "A learned potential (a NEP) cooled 6 melts of about 100 atoms (starting temperature 1200 K) at 0.7 K/ps, under 0.3 GPa, and another, PET-MAD, annealed them. VASP, in r²SCAN+rVV10 without spin, then relaxed each glass's atoms and volume at 0 K. The melts were cooled under a load, which was chosen to bring six trial glasses near their measured densities. So fast a quench leaves more disorder than a real glass has, and the composition may really crystallise or unmix.", "cell": "Number 4 of 6. One cell's values scatter about the glass's.", "atoms_in_the_cell": {"Ge": 31, "In": 18, "S": 41, "Te": 10}, "structure": {"method": "A learned potential's quench, last relaxed in r²SCAN+rVV10 by our DFT code.", "cubic_cell_side_angstrom": 13.69, "positions_angstrom": {"Ge": [[10.47, 8.37, 2.0], [8.14, 7.58, 1.41], [6.04, 0.31, 10.51], [1.25, 9.42, 6.17], [3.01, 10.88, 4.04], [12.1, 9.31, 12.18], [12.71, 2.09, 6.81], [12.43, 4.21, 10.14], [3.97, 8.95, 2.81], [4.13, 7.63, 12.87], [5.05, 1.56, 1.48], [2.3, 7.26, 3.49], [2.69, 4.41, 0.84], [7.75, 3.43, 11.62], [7.89, 4.96, 5.54], [12.87, 3.56, 0.07], [0.88, 0.44, 13.21], [6.45, 9.06, 2.43], [1.26, 3.01, 7.61], [6.88, 5.78, 9.21], [11.68, 13.44, 6.62], [9.49, 6.83, 5.92], [4.67, 9.91, 9.31], [4.22, 3.19, 11.48], [8.76, 13.32, 13.34], [9.84, 12.46, 9.52], [11.01, 12.05, 0.52], [6.3, 11.95, 7.2], [11.38, 7.61, 4.31], [1.59, 7.9, 9.58], [13.4, 10.04, 8.14]], "In": [[3.98, 13.19, 3.14], [6.19, 9.25, 6.78], [9.36, 3.68, 2.44], [5.38, 1.73, 7.34], [4.11, 11.69, 13.5], [2.33, 4.91, 10.72], [3.51, 6.24, 6.81], [9.9, 6.48, 12.07], [0.26, 0.39, 9.58], [13.56, 4.96, 2.17], [1.24, 10.68, 12.24], [9.85, 9.12, 8.8], [5.93, 5.05, 3.86], [0.2, 0.75, 3.08], [7.57, 10.18, 12.31], [11.44, 4.02, 5.61], [8.26, 12.89, 4.37], [2.83, 2.82, 4.08]], "S": [[1.89, 7.17, 11.91], [8.17, 10.69, 9.78], [13.33, 12.86, 11.57], [3.36, 10.29, 6.24], [8.91, 4.92, 10.21], [12.69, 1.43, 0.74], [5.1, 9.56, 11.55], [5.23, 7.29, 5.43], [1.42, 7.07, 5.64], [5.76, 13.07, 5.21], [9.08, 3.09, 4.95], [6.62, 12.66, 12.42], [0.81, 10.22, 4.1], [5.96, 3.38, 10.05], [2.37, 10.11, 9.6], [8.13, 7.64, 7.69], [4.88, 12.3, 8.99], [0.31, 3.3, 3.96], [11.6, 7.63, 0.12], [5.36, 2.56, 3.71], [10.27, 10.71, 12.38], [10.42, 10.6, 2.22], [11.12, 5.91, 7.18], [0.61, 4.91, 8.77], [2.29, 1.74, 9.12], [12.07, 2.09, 9.06], [7.54, 5.42, 1.87], [6.57, 10.77, 1.01], [3.7, 6.75, 9.18], [11.3, 7.86, 10.43], [2.16, 0.5, 4.74], [6.91, 4.27, 7.41], [3.12, 9.11, 0.74], [7.77, 7.58, 12.83], [0.51, 7.3, 2.21], [3.16, 3.76, 6.53], [11.25, 5.29, 3.34], [0.3, 3.35, 11.82], [3.43, 5.29, 3.07], [4.1, 0.98, 11.78], [2.62, 2.19, 1.49]], "Te": [[9.38, 1.03, 11.16], [11.15, 10.12, 6.58], [10.29, 3.92, 13.33], [7.95, 9.84, 4.45], [11.23, 13.63, 4.03], [0.44, 12.5, 7.24], [5.26, 4.28, 13.6], [0.54, 12.1, 1.33], [8.15, 1.09, 1.87], [8.46, 13.5, 7.38]]}}, "density": {"method": "The volume that VASP's r²SCAN+rVV10 gave after the learned potential's quench.", "known_error": "It was about 4% under the measured density in 32 chalcogenide glasses and films.", "g_per_cm3": 4.47}, "thermal_conductivity": {"method": "Calculated by the harmonic theory of Allen and Feldman, in r²SCAN+rVV10 without spin, by our plane-wave PAW DFT code. That relaxed the cell's atoms again at its volume, to 0.003 eV/Å, and found its force constants by perturbation theory, at 300 eV and Γ. They were interpolated to 4×4×4 wavevectors. The long-ranged forces of the Born charges are left out in this cell, where the filled and empty levels at that k-point, which may be a defect's, lie within 0.5 eV, and the levels there are smeared by 0.05 eV. A mode's diffusivity sums its couplings to the others by the heat flux, and we gave that sum's delta function a Gaussian's standard deviation of 0.48 meV, which is four spacings of the lower half of the modes. The modes have Bose–Einstein statistics, and the structure is frozen at every temperature. Anharmonicity, the long free paths of sound waves, any electrons' heat and a film's interfaces are left out.", "known_error": "It usually reads low, and it failed its check on changes. For about 35 chalcogenide glasses and films at room temperature, it gave a median of about 0.75 of the measured value, and 0.6 to 1.15 for eight in ten. Most bulk selenides read about 0.7, as did Ge₂Sb₂Te₅, the best-measured film, while one laboratory's films and two Te-rich glasses mostly read high. It followed the changes among bulk Ge–Ga–Se glasses, but among like tellurides it did worse than assuming none. Other temperatures are unchecked, and many such glasses soften or crystallise below 600 K.", "at_300_k_w_per_m_k": 0.213, "along_x_y_and_z_at_300_k_w_per_m_k": [0.192, 0.219, 0.229], "by_temperature_w_per_m_k": {"100 K": 0.184, "150 K": 0.2, "200 K": 0.207, "250 K": 0.211, "300 K": 0.213, "400 K": 0.216, "500 K": 0.217, "600 K": 0.217}}, "run_times": ["r²SCAN+rVV10 relaxation, perturbation theory and Allen–Feldman sums in our DFT code (100 atoms): 770 s on 16 vCPUs (AMD EPYC)."]}